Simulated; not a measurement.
{"formula": "Hf2ZrNiIr2Al3", "space_group": "Amm2", "property": "optical response and colour of a metal", "method": {"name": "r²SCAN", "program": "dft", "known_error": "In our tests on 21 metals, its reflectance near 633 nm missed the measured one by 4 percentage points in the median, but by 19 to 28 in copper, TiN and AuAl₂, and in an earlier test by 38 in VN."}, "notes": ["The spectrum is that of independent particles, without local fields or spin–orbit coupling. The free electrons' damping isn't calculated, but taken as 0.1 eV. The transitions between bands are smeared by 0.1 eV, and their lifetimes, which would smooth peaks and dips, are left out.", "A reflectance is a flat surface's at normal incidence, and the colour is that of its mirror reflection in daylight. They and ε are means over polarisations. The film is free-standing and has that mean ε, and the sunlight is AM1.5G. The sphere is far smaller than the wavelength, and a value for a range is a mean over photon energy. The dip is the lowest clear local minimum from 390 to 750 nm, and its place is only rough.", "The lowest plasmon is taken as the first energy at which ε₁ rises through zero with an ε₂ under 2, or under 5 if that zero is sharp. The strongest peak of energy loss can lie far higher. Over 8 eV ε₁ often grazes zero, so the plasmon can be many eV wide, and another zero could have counted. Its energy hasn't been tested against measurement."], "values": {"unscreened_plasma_energy_of_free_electrons_eV": 3.7, "least_unscreened_plasma_energy_over_polarisations_eV": 1.82, "polarisation_of_plasmon_and_onset": "along a", "lowest_plasmon_eV": 17.35, "interband_onset_eV": null, "reflectance_percent": {"450 nm": 54, "550 nm": 52, "633 nm": 51, "650 nm": 52}, "permittivity_at_633_nm": {"ε1": 4.7, "ε2": 21}, "dip_in_reflectance": {"wavelength_nm": 600, "reflectance_percent": 50}, "interband_ε2": {"0.5 eV": 52, "0.75 eV": 24, "1 eV": 23, "1.25 eV": 25, "1.5 eV": 36, "2 eV": 20, "3 eV": 16, "5 eV": 11}, "colour_CIELAB": {"L*": 78, "a*": -3, "b*": -1, "C*": 4}, "sunlight_absorbed_by_an_opaque_piece_percent": 43, "daylight_through_a_10_nm_film_percent": 19, "width_of_hyperbolic_range_eV": 0.0, "absorption_of_a_small_sphere_in_water_um2_per_um3": {"400 to 700 nm": 12, "700 to 1350 nm": 4.3}, "mean_interband_ε2_from_800_to_2500_nm": 29}, "structure": {"cell": {"a": 3.431, "b": 12.307, "c": 7.077}, "sites": [["Hf", "4d", 0, 0.2015, 0], ["Zr", "2a", 0, 0, 0.3947], ["Ni", "2a", 0, 0, 0.8001], ["Ir", "4e", 0.5, 0.1679, 0.298], ["Al", "2b", 0.5, 0, 0.0455], ["Al", "4e", 0.5, 0.1238, 0.6759]], "relaxed_in": "r²SCAN", "starting_structure": "a calculated one from the Open Quantum Materials Database"}, "ground_state": {"method": "r²SCAN", "program": "dft", "energy_above_hull_meV_per_atom": 9, "magnetic_order": "none"}, "notes_on_the_results": {"notes": ["The free electrons' plasma energy is 3.70 eV (5.9 along a, 1.8 along b and 1.8 along c). The plasmon is given for light polarised along a, where the crystal conducts best. That polarisation's ε₁ first rises through zero at 1.26 eV, but with an ε₂ of 17 that is too damped to count as a plasmon. The lowest zero that is sharp, or has little loss, is the plasmon at 17.35 eV.", "Up to 8 eV, the mean ε₂ of the transitions between bands has local peaks of 36 at 1.5 eV and 26 at 2.4 eV. For light polarised along a, the ε₂ of the transitions between bands is already over 1 at 0.3 eV, the lowest energy that is looked at, so no onset is given. A clear window, in which it stays under 1 just above the plasmon, is looked for only where the plasmon lies under 5 eV.", "At 633 nm, depending on the polarisation, it reflects 48% along a, 52% along b and 53% along c, a contrast of 5 points.", "The absorption of a small sphere of it in water has no strong, clear peak between 0.5 and 5 eV, but rises to 49 μm² per μm³ by 5 eV. The sphere's plasmon needs ε₁ near −3.5 and a small ε₂.", "From 0.3 eV, the lowest energy that is looked at, to 1.26 eV, ε₁ is negative for one polarisation and positive for another, and that is the widest of several such stretches. But to count as hyperbolic it has to be larger in size than ε₂ in both, and no such range is 0.05 eV wide. Within that stretch it comes nearest at 0.96 eV, where ε is −16 + 16i along a, 22 + 27i along b and 24 + 28i along c."]}, "run_times": {"this_property": ["r²SCAN single point with independent-particle optics (9 atoms, 396 k-points, 198-point k-mesh for the optics, 140 bands, k·p interpolation between the k-points): 2.2 min on 4 vCPUs (AMD EPYC)."]}}